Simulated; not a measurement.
{"title": "The residual resistivity of Al3Ti (D022) with O between the sites, 6.2 for each 100 of all its sites", "composition, at.%": {"Ti": 23.5, "Al": 70.6, "O": 5.9}, "the perfect crystal": "Al3Ti (D022), I4/mmm (139)", "series": ["The residual resistivity of Al3Ti (D022) with O between the sites", "The residual resistivity of Al3Ti (D022) with defects, about 6 for each 100 of all the crystal's sites", "The residual resistivity of conductors with O between the sites, about 6 for each 100 of all the crystal's sites"], "method": "The Kubo–Greenwood formula, summed by our own script on the levels and velocities of plane-wave PAW DFT in VASP 6.6.1, in r²SCAN, PBEsol and LDA, all on structures that PBEsol relaxed at 520 eV on 2×2×2 k-points. Each method has one self-consistent run on each cell, on 8 other inequivalent k-points, at 400 eV, with a Gaussian smearing of 0.1 eV and the PBE PAW datasets O, Al and Ti_pv. The runs have no spin, and no moments were tried. A periodic cell conducts perfectly by itself, so each one's conductivity, as a mean over directions, was summed with an added scattering rate η of 0.1 to 0.5 eV (a Lorentzian's half width), and fitted to 1/(ρ + aη) + cη. The result is the cells' mean ρ, and the extrapolation is our own. The atoms are at rest, so it leaves out phonons, as well as grain boundaries, surfaces, spin–orbit coupling and localisation beyond the cell.", "structures found by": "Three supercells of different shapes each had 48 Ti and 144 Al sites. In each, 12 O atoms were put at random, but at least 2.45 Å apart, on images of one place. That place is the lowest that the learned potential PET-MAD found for a lone one, by relaxing it from 7 holes and points between neighbours. Each cell was shaken and relaxed on PET-MAD, and PBEsol then relaxed its atoms and its cell. The disorder is frozen in, and wasn't annealed. We didn't calculate whether the crystal would hold so much, or would hold it in this form, so a real film may instead have other defects, clusters or a second phase.", "our tests": "We compared about 680 of our results with about 3 defects for each 100 sites, in PBEsol, with the dilute limit by another method and program, which they needn't match exactly. In hosts with ample carriers, about 530 defects with no spin gave a median of 0.99 times that limit, with four fifths between 0.78 and 1.22 times, and all between 0.3 and 2.5. Another 70 weak scatterers, whose limit is under 5 µΩ·cm, gave 0.8 to 2.3 times, and 34 that were run with spin 0.2 to 1.9. In semimetals and other hosts with few carriers, 46 gave 0.1 to 3.3 times. That leaves out the cases that we call unresolved and ten whose guests lay in another place, and no larger amount was compared. The functionals share these errors, so their spread is no bound on them.", "lab check": "This method narrowly passed its lab check on crystals. r²SCAN (or PBEsol, for three with moments) was off by a factor of 1.32 on average, where our limit for passing is 1.35, against the measured residual resistivities of 21 crystals with 2 to 26% of vacancies or solutes. It gave 0.6 to 1.3 times the measured value, but 3.5 times for one nitride whose perfect crystal is unstable. It put in the right order all ten pairs that differ only in amount, and whose measured values differ by over 20%. None had interstitials or exchanged atoms, and none was of NiAl, TiN, Ru, Mo, Rh or Ir.", "results": {"r²SCAN": {"the residual resistivity, in µΩ·cm": 98.6, "the same from each cell alone, µΩ·cm": [79.9, 107, 109], "the same from η of 0.2 to 0.6 eV, µΩ·cm": 107, "the same for the perfect crystal, which should give zero, µΩ·cm": 2.1, "states at the Fermi level, per eV and atom": 0.42, "the perfect crystal's states there": 0.4}, "PBEsol": {"the residual resistivity, in µΩ·cm": 99.0, "the same from each cell alone, µΩ·cm": [80.2, 107, 110], "the same from η of 0.2 to 0.6 eV, µΩ·cm": 109, "the same for the perfect crystal, which should give zero, µΩ·cm": 2.6, "states at the Fermi level, per eV and atom": 0.46, "the perfect crystal's states there": 0.42}, "LDA": {"the residual resistivity, in µΩ·cm": 98.9, "the same from each cell alone, µΩ·cm": [80.0, 106, 110], "the same from η of 0.2 to 0.6 eV, µΩ·cm": 109, "the same for the perfect crystal, which should give zero, µΩ·cm": 2.7, "states at the Fermi level, per eV and atom": 0.46, "the perfect crystal's states there": 0.43}}, "the methods' range, as % of their mean": 0, "the resistivity over the number of defects for each 100 of all the sites, µΩ·cm": {"r²SCAN": 16, "PBEsol": 16, "LDA": 16}, "each element's rough share of the states at the Fermi level within the atoms' spheres, in r²SCAN, %": {"Ti": 85, "Al": 12, "O": 3}, "the relaxed cells, in PBEsol": {"density, g/cm³": 3.43, "the perfect crystal's density, g/cm³": 3.43, "swelling over the perfect crystal with as many sites, % by volume (unsure by 0.5 points or more)": 3.2, "a guest's mean number of host atoms within 1.25 times its distance from the second nearest": {"Al": 2.6, "Ti": 2.0}, "the largest principal strain of any cell against the perfect crystal, at equal volumes, % (unsure by up to 2 points)": 0.8, "rms move of the atoms from their sites, Å": 0.13, "shortest and typical distance from an atom of the first element to the nearest of the second, Å": {"O–O": [2.41, 3.01], "O–Ti": [2.01, 2.1], "O–Al": [1.79, 1.82], "Ti–Ti": [3.37, 3.78], "Ti–Al": [2.58, 2.68], "Al–Al": [2.61, 2.7]}}, "the first cell": {"vectors, Å": [[-7.7, 7.685, -8.682], [3.863, 11.541, 8.683], [11.544, 3.851, -8.668]], "atoms, Å": [["O", 1.99, 8.01, -0.74], ["O", 9.7, 11.49, 0.58], ["O", -5.73, 11.59, -4.97], ["O", 6.33, 7.62, -5.04], ["O", 7.63, 13.47, -4.91], ["O", -1.88, 7.7, -3.74], ["O", 3.32, 5.84, -0.68], ["O", 7.48, 5.61, -9.29], ["O", 13.43, 15.52, -0.62], ["O", 7.71, 5.52, -4.91], ["O", 1.93, 15.42, -4.98], ["O", 3.65, 17.49, -9.26], ["Al", 3.92, 11.51, -12.95], ["Al", 3.86, 13.41, -15.2], ["Al", -5.74, 7.69, -6.54], ["Al", -1.92, 9.61, -8.7], ["Al", -1.9, 11.56, -10.83], ["Al", 0.02, 9.6, -10.78], ["Al", -3.77, 7.65, -4.47], ["Al", -3.79, 9.57, -6.56], ["Al", -1.94, 7.66, -6.67], ["Al", 9.64, 9.58, -8.64], ["Al", -1.89, 7.67, -1.91], ["Al", 0.02, 5.64, -2.13], ["Al", -0.11, 7.7, -4.59], ["Al", -0.04, 9.62, -6.54], ["Al", 1.9, 7.69, -6.56], ["Al", 1.93, 9.59, -8.67], ["Al", 1.94, 11.54, -10.82], ["Al", 3.85, 9.63, -10.82], ["Al", 3.94, 15.37, -12.9], ["Al", 11.48, 9.65, -6.49], ["Al", 1.96, 3.77, 1.89], ["Al", 1.76, 5.75, 0.2], ["Al", 1.65, 7.73, -2.51], ["Al", 3.76, 5.74, -2.43], ["Al", 3.72, 7.73, -4.3], ["Al", 3.83, 9.58, -6.52], ["Al", 5.81, 7.69, -6.76], ["Al", 5.79, 9.63, -8.72], ["Al", 5.83, 11.52, -10.84], ["Al", 7.7, 9.55, -10.81], ["Al", -3.9, 11.6, -4.17], ["Al", -3.77, 13.53, -6.44], ["Al", -1.94, 11.54, -6.5], ["Al", -1.82, 13.47, -8.52], ["Al", 5.75, 7.67, -2.07], ["Al", 0.02, 13.48, -10.7], ["Al", 7.85, 7.67, -4.07], ["Al", 7.77, 9.67, -6.55], ["Al", 9.65, 7.69, -6.47], ["Al", 1.94, 13.42, -8.64], ["Al", 1.97, 15.32, -10.81], ["Al", 3.91, 13.45, -10.83], ["Al", -1.89, 9.68, -0.02], ["Al", -1.95, 11.6, -2.13], ["Al", -0.07, 9.77, -2.18], ["Al", -0.04, 11.56, -4.33], ["Al", 0.02, 13.43, -6.51], ["Al", 1.92, 11.52, -6.51], ["Al", 11.55, 11.59, -4.37], ["Al", 0.03, 9.63, 2.13], ["Al", 1.93, 7.67, 2.26], ["Al", 1.93, 9.69, 0.07], ["Al", 1.94, 11.52, -2.14], ["Al", 3.89, 9.65, -2.23], ["Al", 3.83, 11.48, -4.35], ["Al", 3.88, 13.41, -6.54], ["Al", 5.73, 11.46, -6.56], ["Al", 5.75, 13.44, -8.68], ["Al", 5.78, 15.41, -10.7], ["Al", 7.68, 13.51, -10.79], ["Al", 5.77, 17.36, -8.49], ["Al", 13.52, 11.64, -2.15], ["Al", -3.87, 13.51, -2.13], ["Al", -3.79, 15.42, -4.28], ["Al", 3.84, 9.61, 2.17], ["Al", -1.87, 15.4, -6.46], ["Al", 5.76, 9.62, 0.03], ["Al", 5.76, 11.54, -2.2], ["Al", 7.72, 9.61, -2.12], ["Al", 7.66, 11.54, -4.34], ["Al", 7.69, 13.47, -6.77], ["Al", 9.66, 11.57, -6.56], ["Al", 0.06, 15.39, -4.21], ["Al", 7.64, 9.67, 2.2], ["Al", 1.97, 15.43, -6.8], ["Al", 9.58, 9.67, -0.02], ["Al", 9.51, 11.62, -2.39], ["Al", 11.55, 9.68, -2.4], ["Al", -1.93, 13.48, 0.03], ["Al", -1.9, 15.37, -2.13], ["Al", 0.03, 13.46, -2.15], ["Al", 11.53, 15.38, -4.38], ["Al", 0.01, 13.46, 2.17], ["Al", 1.94, 11.55, 2.2], ["Al", 1.95, 13.45, 0.03], ["Al", 1.94, 15.38, -2.04], ["Al", 3.83, 13.45, -2.15], ["Al", 3.79, 15.41, -4.18], ["Al", 3.96, 17.37, -6.33], ["Al", 5.71, 15.4, -6.5], ["Al", 5.91, 21.26, -8.52], ["Al", 13.52, 15.37, -2.45], ["Al", -3.76, 17.31, -2.19], ["Al", 3.91, 11.52, 4.3], ["Al", 3.85, 13.46, 2.19], ["Al", 5.76, 11.54, 2.18], ["Al", 5.73, 13.46, 0.03], ["Al", 5.77, 15.38, -2.13], ["Al", 7.62, 13.44, -2.06], ["Al", 7.65, 15.36, -4.24], ["Al", 7.7, 17.3, -6.45], ["Al", 9.65, 15.42, -6.55], ["Al", -1.87, 17.27, 0.02], ["Al", -1.88, 19.22, -2.19], ["Al", 0.03, 17.3, -2.16], ["Al", 7.68, 11.57, 4.4], ["Al", 7.64, 13.44, 2.21], ["Al", 1.96, 19.25, -6.24], ["Al", 9.54, 13.37, -0.12], ["Al", 9.55, 15.3, -2.26], ["Al", 11.52, 13.43, -2.21], ["Al", 3.92, 19.28, -4.22], ["Al", 3.92, 21.22, -6.37], ["Al", 5.81, 19.28, -6.42], ["Al", -0.02, 15.37, 4.28], ["Al", -3.84, 5.75, -6.52], ["Al", 1.93, 15.36, 2.18], ["Al", 1.93, 17.29, 0.0], ["Al", 1.94, 19.24, -2.14], ["Al", 3.85, 17.31, -2.13], ["Al", 9.68, 5.7, -8.52], ["Al", -1.92, 3.81, -2.17], ["Al", 0.04, 1.9, -2.22], ["Al", 0.0, 3.79, -4.35], ["Al", -0.02, 5.74, -6.52], ["Al", 5.76, 15.37, 2.18], ["Al", 5.79, 17.29, 0.02], ["Al", 1.94, 7.68, -10.81], ["Al", 7.71, 17.3, -2.13], ["Al", 7.72, 19.23, -4.3], ["Al", 7.79, 21.15, -6.47], ["Al", 9.63, 19.21, -6.49], ["Al", -5.72, 9.59, -8.75], ["Al", 1.88, 3.75, -2.25], ["Al", 3.87, 1.95, -2.19], ["Al", 3.81, 3.81, -4.38], ["Al", 3.81, 5.77, -6.48], ["Al", 5.68, 3.77, -6.54], ["Al", 5.7, 5.69, -8.62], ["Al", 5.72, 7.72, -10.89], ["Al", 11.5, 17.34, -2.43], ["Al", 0.02, 11.5, -12.83], ["Al", 7.75, 5.67, -6.71], ["Al", 2.05, 11.47, -15.07], ["Ti", -7.55, 7.68, -8.69], ["Ti", -1.93, 9.62, -13.0], ["Ti", -3.84, 7.67, -8.71], ["Ti", -1.92, 5.65, -4.36], ["Ti", 0.0, 7.67, -8.69], ["Ti", 1.97, 9.64, -12.96], ["Ti", -0.01, 3.77, 0.01], ["Ti", 1.85, 5.75, -4.34], ["Ti", 3.86, 7.68, -8.67], ["Ti", 5.82, 9.63, -13.01], ["Ti", -3.82, 11.56, -8.67], ["Ti", 5.7, 5.77, -4.28], ["Ti", 7.71, 7.7, -8.66], ["Ti", 2.08, 13.45, -12.97], ["Ti", -2.01, 9.74, -4.35], ["Ti", 0.01, 11.51, -8.66], ["Ti", -0.03, 7.71, -0.01], ["Ti", 1.84, 9.65, -4.35], ["Ti", 3.85, 11.51, -8.68], ["Ti", 5.86, 13.36, -13.0], ["Ti", 13.49, 9.76, -4.25], ["Ti", 3.9, 7.7, 0.03], ["Ti", 5.79, 9.61, -4.37], ["Ti", 7.73, 11.55, -8.69], ["Ti", 0.04, 15.43, -8.62], ["Ti", 9.65, 9.63, -4.33], ["Ti", -1.91, 13.48, -4.31], ["Ti", 0.02, 11.57, 0.01], ["Ti", 1.94, 13.37, -4.32], ["Ti", 3.86, 15.36, -8.63], ["Ti", 1.95, 9.62, 4.33], ["Ti", 3.86, 11.53, 0.01], ["Ti", 5.61, 13.47, -4.35], ["Ti", 7.67, 15.43, -8.62], ["Ti", -1.86, 17.29, -4.33], ["Ti", 7.58, 11.54, -0.01], ["Ti", 9.67, 13.47, -4.42], ["Ti", 11.73, 11.79, 0.08], ["Ti", 0.01, 15.36, 0.02], ["Ti", 1.95, 17.43, -4.28], ["Ti", 1.93, 13.45, 4.36], ["Ti", 3.86, 15.38, 0.03], ["Ti", 5.78, 17.28, -4.28], ["Ti", 7.68, 19.26, -8.65], ["Ti", 5.78, 13.44, 4.32], ["Ti", 7.68, 15.33, 0.01], ["Ti", 9.59, 17.28, -4.33], ["Ti", 11.44, 15.15, 0.05]]}, "run_times": ["relaxations with the learned potential PET-MAD, and not DFT, 5 runs (57 to 204 atoms): 29 to 80 s each on 4 vCPUs (AMD EPYC, Intel Xeon).", "PBEsol relaxation, in VASP, 4 runs (192 to 204 atoms): 776 to 4,863 s each on 32 vCPUs (AMD EPYC, Intel Xeon).", "r²SCAN single point with optical matrix elements, in VASP, 6 runs (192 to 204 atoms): 1,180 to 3,492 s each on 32 vCPUs (AMD EPYC, Intel Xeon).", "PBEsol single point with optical matrix elements, in VASP, 6 runs (192 to 204 atoms): 611 to 1,864 s each on 32 vCPUs (AMD EPYC, Intel Xeon).", "LDA single point with optical matrix elements, in VASP, 6 runs (192 to 204 atoms): 654 to 2,877 s each on 32 vCPUs (AMD EPYC, Intel Xeon)."]}